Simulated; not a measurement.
{"formula": "Zn3In2Se6", "space_group": "R3", "property": "doping limits", "method": {"name": "r²SCAN+rVV10 supercells of the charged native defects, at one k-point, corrected for their size, and set against HSE06's band edges", "program": "VASP 6.6.1, with our DFT code for the band edges and the permittivity, and pydefect 0.10.1 for the correction", "known_error": "Where two crystals' limits differed by 0.75 eV or more, the one with the lower value had reached the higher measured carrier density in 26 of 26 p-type pairs, mostly against three oxides, and 36 of 47 n-type ones, and in wide gaps the limits can be too hopeful by 0.7 eV or more."}, "notes": ["The limits are from vacancies of Zn, In and Se; interstitial Zn, In and Se; the antisites Se on Zn, Se on In, Zn on Se, In on Se, In on Zn and Zn on In. Of the sites of Se, only three were calculated. Net charges are in brackets, with any spin. With its electrons paired, each is taken at its usual charges, or, if it has none, at growing charges of both signs, up to one that is too great for it, and beyond 4 only as far as its ions' full charges lead. Unpaired electrons are tried where one of those states has a level for them. A listed state needn't be the defect's stable one anywhere in the gap, and at a high charge may include carriers that the host traps beside it. The supercell has 55 atoms, and its images lie 10.4 Å apart. There, at one mean-value k-point, away from Γ, VASP relaxed 100 defect structures with PBEsol, and then, with r²SCAN+rVV10, each defect's best at each charge that it held. A relaxation stops, often at its first step in the second functional, once it is predicted to gain under 4 meV more in the first or 8 meV in the second, and that gain is counted. One that runs out of steps may have up to 50 meV left. The size correction (after Kumagai and Oba) uses a static permittivity of 9.7 to 11.1 by axis.", "A limit is the Fermi level at which the first of these native defects costs nothing, and says nothing of whether a dopant dissolves or is shallow.", "The remaining notes are on the crystal's structure and ground state.", "The gap in r²SCAN+rVV10 is typically 20 to 30% too narrow, by our tests."], "values": {"host_band_gap_eV": 1.88, "p_type_limit_above_valence_band_eV": 0.71, "n_type_limit_below_conduction_band_eV": 0.22, "growth_for_these_limits": "the best for each doping"}, "structure": {"cell": {"a": 6.956, "c": 19.848}, "sites": [["Zn", "9b", 0.0016, 0.3139, 0], ["In", "3a", 0, 0, 0.1632], ["In", "3a", 0, 0, 0.4964], ["Se", "3a", 0, 0, 0.2957], ["Se", "3a", 0, 0, 0.6279], ["Se", "3a", 0, 0, 0.9503], ["Se", "9b", 0.0363, 0.3699, 0.456]], "relaxed_in": "r²SCAN+rVV10", "starting_structure": "a calculated one, made by putting other elements into a structure from the Materials Project or the Crystallography Open Database and relaxing it with the learned potential PET-OMat"}, "ground_state": {"method": "r²SCAN+rVV10", "program": "our DFT code", "energy_above_hull_meV_per_atom": 19, "magnetic_order": "none"}, "notes_on_the_results": {"notes": ["Aligned by the mean electrostatic potential, HSE06's valence-band top lies 0.30 eV below r²SCAN+rVV10's, and its conduction-band bottom 0.20 eV above r²SCAN+rVV10's, whose gap is 1.38 eV with the supercell's settings. The chemical potentials are bounded by the crystal's competing phases, calculated in our DFT code with r²SCAN+rVV10 at 0 K. Any lower form of its own formula is ignored. These energies put the crystal 19 meV per atom above its competing phases of other formulas, which is within the functional's error, so it is taken as level with them, which narrows the chemical potentials' range or fixes them.", "p-type limit: 0.71 eV, counted from the valence-band top into the gap. With the Fermi level there, In on Zn (+) costs nothing. This is with chemical potentials, counted from the elements at 0 K, of −1.66 eV for Zn, −1.75 eV for In and 0.00 eV for Se, in equilibrium with elemental Se, solid ZnSe from the Materials Project and solid ZnIn₂Se₄ from the Materials Project.", "In that growth, with the Fermi level at the valence-band top, the formation energies, in the order in which the donors would pin it, are −0.71 eV for In on Zn (+), −0.80 eV for interstitial Zn (2+), −0.31 eV for interstitial In (3+), 0.81 eV for Se on Zn (2+), 1.78 eV for Zn on Se (4+), 1.08 eV for interstitial In (2+, spin 1/2), 1.21 eV for the Se vacancy (2+), 2.03 eV for In on Se (3+), 1.86 eV for Zn on Se (2+), 0.98 eV for Se on Zn (+, spin 1/2), 1.00 eV for Se on In (+), 2.26 eV for In on Se (2+, spin 1/2), 2.13 eV for interstitial In (+), 2.76 eV for In on Se (+) and 2.99 eV for Zn on Se (+, spin 1/2). In on Zn (+) has 4 Se at 2.53 to 2.61 Å, where Zn had 4 Se at 2.39 to 2.52 Å.", "n-type limit: 0.22 eV, counted from the conduction-band bottom into the gap. With the Fermi level there, Zn on In (−) costs nothing. By HSE06's edges that is too near the edge to tell whether n-type doping is hindered. This is with chemical potentials, counted from the elements at 0 K, of −0.77 eV for Zn, −0.42 eV for In and −0.89 eV for Se, in equilibrium with solid ZnSe from the Materials Project, solid ZnIn₂Se₄ from the Materials Project and solid InSe from the Materials Project.", "In that growth, with the Fermi level at the conduction-band bottom, the formation energies, in the order in which the acceptors would pin it, are −0.22 eV for Zn on In (−), 0.58 eV for the Zn vacancy (2−), 1.40 eV for the In vacancy (3−), 1.37 eV for the Se vacancy (2−), 1.70 eV for the In vacancy (2−, spin 1/2), 2.61 eV for the Se vacancy (3−, spin 1/2), 4.25 eV for Zn on Se (4−), 1.15 eV for the Zn vacancy (−, spin 1/2), 3.54 eV for In on Se (3−), 2.65 eV for Zn on Se (2−), 1.33 eV for the Se vacancy (−, spin 1/2), 2.90 eV for In on Se (2−, spin 1/2), 1.75 eV for In on Se (−), 3.60 eV for interstitial Se (2−), 2.25 eV for In on Zn (−), 2.49 eV for Zn on Se (−, spin 1/2) and 3.62 eV for interstitial Se (−, spin 1/2). Where a defect costs more at a greater charge, by these energies it never takes that charge with the Fermi level in the gap. Zn on In (−) has 4 Se at 2.44 to 2.50 Å, where In had 4 Se at 2.58 to 2.61 Å.", "Se on Zn (4+), Se on Zn (3+), Se on In (3+), Se on In (2+), In on Se (5+) and In on Se (4+) are left out, since each doesn't hold that charge here, and takes electrons from the valence band or from distant atoms. Zn on Se (3−) is left out, since it doesn't hold that charge here, and gives electrons to the conduction band or to distant atoms. Whether a defect holds a charge was tested only in PBEsol or r²SCAN, so a state that is left out might be held with the Fermi level between r²SCAN's band edge and HSE06's. A hole or an electron in a wide orbital that is made of a band's own states is taken to move with that band's edge from r²SCAN to HSE06. The formation energies above include that change, which is 0.20 eV for the Se vacancy (3−, spin 1/2) and 0.41 eV for In on Zn (−)."]}, "run_times": {"this_property": ["Our DFT code, r²SCAN single point, 2 runs (11 atoms): 11 s (50 k-points) and 24 s (162 k-points) on 4 vCPUs (AMD EPYC).", "Our DFT code, r²SCAN single point with band energies, 4 runs (11 atoms): from 11 s (50 k-points, bands at 3 k-points) to 28 s (81 k-points, bands at 4 k-points) on 4 vCPUs, summing to 77 s.", "Our DFT code, HSE06 single point (11 atoms, 4×4×4 k-mesh): 53 s on 16 vCPUs (AMD EPYC).", "Our DFT code, r²SCAN DFPT Γ-point phonons, permittivity and Born charges with their ground state (11 atoms, 98 k-points, further k-points of its own for the field's response): 72 s on 16 vCPUs (AMD EPYC).", "pydefect, finite-size charge corrections, 132 runs: 2 to 4 s each on 4 vCPUs, summing to 5.4 min.", "Its runs, timed or not, include those on the perfect crystal, and any on an element, but not those behind its hull of competing phases."]}}